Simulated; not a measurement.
{"formula": "SmScO3", "space_group": "Pnma", "property": "the elastic constants, and the bulk, shear and Young's moduli", "method": {"name": "small strains, starting from the crystal as relaxed in revPBE+D3", "program": "our DFT code", "run_in": "revPBE+D3", "as_run": ["Our DFT code strained the relaxed crystal, in revPBE+D3."], "in_general": "The cell is strained slightly along each independent direction, its atoms are relaxed, and the elastic constants are read from the stresses, in the ground state's own method and magnetic order. The moduli are Hill's means for a dense polycrystal at 0 K. They say how a perfect crystal gives at first, and nothing of when it yields or breaks. Our DFT code, VASP or ABINIT gives the forces and stresses, and our own scripts fit the constants to them. Outside our DFT code they also relax the atoms, and they correct VASP's stress for its cutoff.", "caveats": ["Our PAW files hold the 4f electrons of Sm in the core, as those of a trivalent ion, so its 4f moments and levels are left out unless a method treats that shell by name."]}, "notes": ["Our DFT code strained the relaxed crystal, in revPBE+D3."], "structure": {"cell": {"a": 5.774, "b": 7.966, "c": 5.511}, "sites": [["Sm", "4c", 0.0601, 0.25, 0.4827], ["Sc", "4a", 0, 0, 0], ["O", "4c", 0.4543, 0.25, 0.6174], ["O", "8d", 0.1967, 0.5613, 0.6944]], "relaxed_in": "revPBE+D3", "starting_structure": "a measured one from the Crystallography Open Database"}, "values": {"bulk_modulus_in_GPa": 166, "shear_modulus_in_GPa": 85, "Young's_modulus_in_GPa": 217}, "notes_on_the_results": {"notes": ["Elastic constants in GPa (atoms relaxed under strains of about 1%, x along a and y in the plane of a and b): C₁₁ = 297, C₁₂ = 112, C₁₃ = 124, C₂₂ = 244, C₂₃ = 106, C₃₃ = 277, C₄₄ = 84.1, C₅₅ = 80.9, C₆₆ = 103.", "A polycrystal, by Hill's mean: bulk modulus 166 GPa, shear modulus 84.6 GPa, Young's modulus 217 GPa, Poisson's ratio 0.28."]}, "run_times": {"this_calculation": ["Our DFT code, revPBE+D3 relaxation in a fixed cell for the elastic constants, 6 runs (20 atoms, 72 k-points): from 11 s to 32 s (both of those: 5 steps) on 16 vCPUs, summing to 1.8 min.", "Our DFT code, revPBE+D3 relaxation in a fixed cell for the elastic constants (20 atoms, 72 k-points, 1 step): 6 s on 4 vCPUs (AMD EPYC).", "Together these used 30 vCPU-minutes."]}}